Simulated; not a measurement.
{"formula": "NaCrGeS3", "space_group": "P2_1/m", "property": "effective masses", "method": {"name": "r²SCAN+rVV10 without spin–orbit coupling or phonons, as the bare bands' conductivity masses, averaged over each edge's carriers at 300 K", "program": "The DFT code and BoltzTraP2 26.3.1", "known_error": "We have no test on magnets, whose masses depend strongly on the functional."}, "notes": ["The layers lie in the ab plane.", "A carrier's mass is the harmonic mean over directions.", "The distance to the next band is the least at one k-point, among the states within 0.1 eV of the edge.", "The moments are held in their order, which a real crystal may have lost at 300 K. Another order, even of nearly the same energy, can halve or double a heavy mass.", "The remaining notes are on the crystal's structure and ground state.", "Without a U, the gap in r²SCAN+rVV10 of a compound with moments on an open d shell can be several times too narrow.", "r²SCAN+rVV10 can choose the wrong magnetic order, or give one to a crystal that really has none."], "structure": {"cell": {"a": 6.608, "b": 3.572, "c": 10.35, "beta": 103.25}, "sites": [["Na", "2e", 0.0533, 0.25, 0.1657], ["Cr", "2e", 0.5505, 0.25, 0.1447], ["Ge", "2e", 0.3651, 0.25, 0.5599], ["S", "2e", 0.2753, 0.25, 0.9462], ["S", "2e", 0.6197, 0.25, 0.7611], ["S", "2e", 0.8108, 0.25, 0.3557]], "relaxed_in": "r²SCAN+rVV10", "starting_structure": "a calculated one from the Open Quantum Materials Database"}, "values": {"electron_mass_mₑ": 2.0, "electron_masses_by_direction_mₑ": {"along b": 0.9, "at 5° from [10−1]": 4.0, "at 23° from the normal to the bc plane": 8.6}, "electron_mass_within_layers_mₑ": 1.6, "electron_density_of_states_mass_mₑ": 4.9, "effective_density_of_conduction_states_at_300_K_per_cm3": 2.7e+20, "distance_to_the_next_conduction_band_of_its_spin_eV": 0.03, "hole_mass_mₑ": 1.2, "hole_masses_by_direction_mₑ": {"along c": 0.78, "along b": 1.1, "normal to the bc plane": 3.3}, "hole_mass_within_layers_mₑ": 1.6, "hole_density_of_states_mass_mₑ": 1.9, "effective_density_of_valence_states_at_300_K_per_cm3": 6.8e+19, "distance_to_the_next_valence_band_of_its_spin_eV": 0.18}, "ground_state": {"method": "r²SCAN+rVV10", "program": "dft", "energy_above_hull_meV_per_atom": 12, "magnetic_order": "antiferromagnetic"}, "notes_on_the_results": {"notes": ["The magnetic cell is twice as large as the crystal's primitive cell. That folds the bands, so the next band can be the same one, brought from another wavevector."]}, "run_times": {"this_property": ["r²SCAN+rVV10 single point with band energies, 6 runs (24 atoms, 84 k-points, spin-polarised): from 15 s (bands at 2 k-points) to 60 s (bands at 320 k-points) on 16 vCPUs (AMD EPYC), summing to 3.8 min.", "BoltzTraP2, band interpolation and Boltzmann transport (24 atoms, 12 bands, 523 irreducible k-points): 6 s on 4 vCPUs (AMD EPYC).", "Together these used 61 vCPU-minutes."]}}